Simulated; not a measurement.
{"formula": "LiMn3CrO8", "space_group": "R3m", "property": "band gap", "method": {"name": "HSE06, without phonons or spin–orbit coupling", "program": "dft", "known_error": "In our tests on 44 magnetic insulators of 3d metals, HSE06 missed the measured gap, mostly an edge of absorption, by 0.7 eV on average, and was usually too wide."}, "notes": ["The least direct gap is taken within one spin.", "Excitations within a partly filled d shell can absorb light far below this gap.", "Coordinates of k are in the reciprocal axes of the conventional cell.", "The remaining notes are on the crystal's structure and ground state.", "r²SCAN+U can choose the wrong magnetic order, or give one to a crystal that really has none."], "caution": "The crystal's structure or ground state is in some doubt; see the notes after the results.", "values": {"band_gap_eV": 2.57, "gap_type": "between opposite spins", "valence_top_at": "zone-boundary point k = (0, 0.5, 1)", "conduction_bottom_at": "Γ", "least_direct_gap_eV": 2.59, "least_direct_gap_at": "zone-boundary point k = (0, 0.5, 1)", "sizes_of_the_largest_moments_within_atomic_spheres_μB": {"Mn": 2.7, "Cr": 2.44}}, "structure": {"cell": {"a": 5.724, "c": 14.335}, "sites": [["Li", "3a", 0, 0, 0], ["Mn", "9b", 0.1652, 0.8348, 0.4559], ["Cr", "3a", 0, 0, 0.6212], ["O", "3a", 0, 0, 0.3872], ["O", "3a", 0, 0, 0.8588], ["O", "9b", 0.1501, 0.8499, 0.7131], ["O", "9b", 0.1848, 0.8152, 0.1964]], "relaxed_in": "r²SCAN+U (U = 1.7 eV on Mn and 1 eV on Cr)", "starting_structure": "a calculated one from the Materials Project"}, "ground_state": {"method": "r²SCAN+U", "program": "dft", "energy_above_hull_meV_per_atom": 25, "band_gap_eV": 1.34, "magnetic_order": "ferromagnetic"}, "notes_on_the_results": {"notes": ["The valence top is in the majority spin, and the conduction bottom in the other.", "The remaining notes are on the crystal's structure and ground state.", "The gap depends on the magnetic order: on the k-points of the final runs in r²SCAN+U, an order with opposed spins at +2.5 meV per Mn or Cr atom has a gap about 0.5 eV wider than the given order's."]}, "run_times": {"this_property": ["HSE06 single point (13 atoms, 4×4×4 k-mesh, spin-polarised): 33 s on 16 vCPUs (Intel Xeon)."]}}